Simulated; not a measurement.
{"formula": "InSbSe", "space_group": "Cm", "property": "point defect", "of": {"defect": "I on Se's site", "site": ["Se", "2a", 0.8943, 0, 0.2162]}, "method": {"name": "r²SCAN+rVV10 supercell at one k-point, searched from several starting structures in PBEsol, corrected for its size, and set against HSE06's band edges", "program": "VASP 6.6.1, with our DFT code for the band edges and the permittivity, and pydefect 0.10.1 for the correction"}, "notes": ["Charges from +1 to −1 were calculated, in a supercell of 48 atoms whose images lie 10.6 Å apart. There, at one mean-value k-point, away from Γ, VASP relaxed twelve defect structures with PBEsol, and then, with r²SCAN+rVV10, the best at each charge that the defect held. A relaxation stops, often at its first step in the second functional, once it is predicted to gain under 4 meV more in the first or 8 meV in the second, and that gain is counted. One that runs out of steps may have up to 50 meV left. The size correction (after Kumagai and Oba) uses a static permittivity of 8.2 to 11.4 by axis. Of two sites it is on the one that is lowest at a charge of +1, by 0.06 eV in PBEsol. Its other charges were started only there, and on another site its levels may differ.", "I₂ is taken as no richer than at 1000 K and 1 bar, and all else is at 0 K.", "Only the nearest neighbours are listed, so longer bonds may be left out.", "The remaining notes are on the crystal's structure and ground state.", "The gap in r²SCAN+rVV10 is typically 20 to 30% too narrow, by our tests."], "values": {"host_band_gap_eV": 1.51, "stable_charges": [1, -1], "further_charges_may_be_stable": true, "transition_levels": [{"charges": "+1/-1", "above_valence_band_eV": 1.27, "below_conduction_band_eV": 0.24}], "formation_energy_with_fermi_level_at_valence_band_top_eV": {"+1": 0.19, "0": 1.5, "-1": 2.72}, "formation_energy_with_fermi_level_in_mid_gap_eV": 0.94, "growth_for_these_energies": {"favours_the_defect": "most", "chemical_potentials_from_elements_at_0_K_eV": {"I": -1.06, "Se": -0.91}, "in_equilibrium_with": ["the phases into which the crystal would decompose, in its place", "I₂ gas at 1000 K and 1 bar", "elemental Sb", "solid InSe from the Materials Project", "solid InSb from the Materials Project"]}, "capture_of_a_carrier": {"charge_before": -1, "captures": "hole", "zero_phonon_line_eV": 1.22, "relaxation_energy_eV": 0.27, "mean_phonon_energy_meV": 10, "huang_rhys_factor": 27.8, "classical_barrier_to_nonradiative_capture_eV": 0.86, "emission_peak_if_radiative_eV": 0.95, "emission_width_at_300_K_eV": 0.28}}, "structure": {"cell": {"a": 15.952, "b": 4.063, "c": 6.801, "beta": 114.14}, "sites": [["In", "2a", 0, 0, 0], ["In", "2a", 0.4903, 0, 0.4518], ["Sb", "2a", 0.1882, 0, 0.2714], ["Sb", "2a", 0.6816, 0, 0.5589], ["Se", "2a", 0.4206, 0, 0.7426], ["Se", "2a", 0.8943, 0, 0.2162]], "relaxed_in": "r²SCAN+rVV10", "starting_structure": "a calculated one from the Alexandria database"}, "ground_state": {"method": "r²SCAN+rVV10", "program": "our DFT code", "energy_above_hull_meV_per_atom": 29, "magnetic_order": "none"}, "notes_on_the_results": {"notes": ["Aligned by the mean electrostatic potential, HSE06's valence-band top lies 0.16 eV below r²SCAN+rVV10's, and its conduction-band bottom 0.15 eV above r²SCAN+rVV10's, whose gap is 1.20 eV with the supercell's settings. These values leave out spin–orbit coupling, which narrows the ground state's gap by 0.05 eV. Unless it is said below, a deep level stays put while those edges move, so its depth changes by that edge's shift.", "The level (+1/−1) takes more than one electron at once, but there the charge 0 lies 0.05 eV higher, so near that a negative U isn't shown.", "At a charge of +1, it has 3 In at 2.97 Å, where Se had 3 In at 2.65 Å. At a charge of −1, it has 2 In at 2.89 Å, where Se had 3 In at 2.65 Å (of which 1 In is now 4.39 Å away), and one In atom has moved 1.8 Å away from the defect's site.", "These energies put the crystal 29 meV per atom above its competing phases of other formulas, which is within the functional's error, so it is taken as level with them, which narrows the chemical potentials' range or fixes them.", "At a charge of −1 the defect can capture a hole from the valence-band top, which frees 1.22 eV. The atoms then move, by 7.7 amu^½ Å in mass-weighted distance, and give 0.27 eV to phonons, so the emission peaks at 0.95 eV. Of that relaxation, 0.04 eV is the correction for the cell's size, mostly for the ions' polarisation beyond it. The motion and its forces are only those within the cell. By the forces that set off that motion, the phonons' mean energy is 10 meV, and so the Huang–Rhys factor is 28. That makes the band 0.12 eV wide at half its height in the cold, and 0.28 eV at 300 K. The two states' parabolas cross 0.86 eV up, which is the classical barrier to capture without light. Any error in HSE06's gap passes into these energies. This capture is at the level (0/−1), 1.22 eV above the valence-band top and 0.29 eV below the conduction-band bottom. That isn't among the levels above, since the state at a charge of 0 misses being stable by 0.05 eV where it comes nearest. In that state, with one unpaired electron and 50% of the atoms' spin on one In and one Sb, it has 2 In at 2.89 Å, where Se had 3 In at 2.65 Å (of which 1 In is now 3.76 Å away), and one In atom has moved 1.2 Å away from the defect's site. Stiff modes rule the phonons' mean energy, so the Huang–Rhys factor is a lower bound. In our tests in GaN, this method's emission peaks were 0.15 to 0.9 eV too low."], "on_the_method": {"known_error": "Twenty donors' levels were 0.15 eV from measured ones on average, but the seven deeper than 0.1 eV were 0.4 off and the worst 1.4; formation energies were 0.5 eV off for Schottky and Frenkel pairs, nearly all in halides, and a like calculation of neutral oxygen vacancies was 0.8 eV off."}}, "run_times": {"this_property": ["Our DFT code, r²SCAN single point, 2 runs (6 atoms): 10 s (48 k-points) and 21 s (192 k-points) on 4 vCPUs (AMD EPYC).", "Our DFT code, r²SCAN single point with band energies, 3 runs (6 atoms, 48 k-points): from 8 s (bands at 17 k-points) to 13 s (bands at 91 k-points) on 4 vCPUs (AMD EPYC), summing to 30 s.", "Our DFT code, HSE06 single point with band energies (6 atoms, 80 k-points, bands at 6 k-points): 2.9 min on 16 vCPUs (AMD EPYC).", "Our DFT code, r²SCAN single point with band energies (6 atoms, 135 k-points, bands at 4 k-points): 12 s on 4 vCPUs (AMD EPYC).", "Our DFT code, r²SCAN DFPT Γ-point phonons, permittivity and Born charges with their ground state (6 atoms, 80 k-points, 280-point k-mesh for the density and further k-points of its own for the field's response): 49 s on 16 vCPUs (AMD EPYC).", "pydefect, finite-size charge corrections, 12 runs: 2 s each on 4 vCPUs, summing to 24 s.", "Its runs, timed or not, include those on the perfect crystal, and any on an element, but not those behind its hull of competing phases."]}}